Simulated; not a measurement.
{"formula": "Mg2In6Sn", "space_group": "C2/m", "property": "plasma frequency and Fermi velocity", "method": {"name": "r²SCAN", "program": "The DFT code and BoltzTraP2 26.3.1", "known_error": "In our tests on 28 metals, its plasma frequencies missed the measured ones by 13% in the median and were mostly too high, most of all in the magnets Fe and FeSn, at 1.7 and 2.6 times the measured."}, "notes": ["BoltzTraP2 interpolated the bands from 14925 irreducible k-points. The sums over the Fermi surface are at 300 K, without spin–orbit coupling. The plasma frequency is Drude's, unscreened. All electrons are taken to have one mean free path λ, which isn't calculated. Correlations that make electrons heavier are left out."], "caution": "The crystal's structure or ground state is in some doubt; see the notes after the results.", "values": {"plasma_frequency_eV": 6.66, "rms_fermi_velocity_1e5_m_per_s": 10.1, "resistivity_times_mean_free_path_1e-16_ohm_m2": 12.2, "lowest_plasma_frequency_eV": 5.86, "highest_plasma_frequency_eV": 7.63, "resistivity_times_mean_free_path_along_best_axis_1e-16_ohm_m2": 9.84, "resistivity_times_mean_free_path_along_worst_axis_1e-16_ohm_m2": 14.7}, "structure": {"cell": {"a": 14.317, "b": 3.281, "c": 11.174, "beta": 118.61}, "sites": [["Mg", "4i", 0.3808, 0, 0.7454], ["In", "4i", 0.0348, 0, 0.6752], ["In", "4i", 0.2448, 0, 0.1162], ["In", "4i", 0.3242, 0, 0.4395], ["Sn", "2a", 0, 0, 0]], "relaxed_in": "r²SCAN", "starting_structure": "a calculated one from the Alexandria database"}, "ground_state": {"method": "r²SCAN", "program": "dft", "energy_above_hull_meV_per_atom": 81, "magnetic_order": "none"}, "notes_on_the_results": {"notes": ["The plasma frequency is 7.63 eV along b, 6.36 at 12° from [101] and 5.86 at 4° from [10−1], with a root mean square of 6.66. On their own k-mesh, these sums have 0.43 states per eV and atom at the Fermi level.", "The resistivity times λ is 9.84 × 10⁻¹⁶ Ω m² along b, 13.2 at 11° from [101] and 14.7 at 5° from [10−1], with a harmonic mean of 12.2.", "The remaining notes are on the crystal's structure and ground state.", "Another structure of this formula, one from Alexandria in space group P-1, lies 27 meV per atom below the crystal."]}, "run_times": {"this_property": ["r²SCAN single point with band energies, 18 runs (9 atoms, 225 k-points): from 7 s (bands at 111 k-points) to 76 s (bands at 2,488 k-points) on 16 vCPUs, summing to 10 min.", "BoltzTraP2, band interpolation and Boltzmann transport, 4 runs (9 atoms, 7 bands): from 11 s (111 irreducible k-points) to 25 s (1,760 irreducible k-points) on 4 vCPUs (AMD EPYC), summing to 67 s.", "BoltzTraP2, band interpolation and Boltzmann transport, 2 runs (9 atoms, 7 bands): 68 s (5,175 irreducible k-points) and 12 min (14,925 irreducible k-points) on 32 vCPUs.", "Together these used 10 vCPU-hours."]}}